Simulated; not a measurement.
{"formula": "LaRhSn3", "space_group": "P2/m", "property": "orbital make-up of the electronic states", "method": {"name": "r²SCAN, with Löwdin's projections of the states", "program": "our DFT code", "known_error": "In our tests on 61 crystals, our DFT code and VASP agreed within 0.05 eV on a centre and 1 point on a share nine times in ten, but another choice of orbitals often changes a share by 10 to 60% of itself, and typically moves a centre by 0.1 eV, or by 0.3 for an early metal's d and 0.7 for a metal's p."}, "notes": ["Our DFT code projects the states on free atoms' orbitals, made orthogonal by Löwdin's method, and our own script averages over energy, so counts and shares are approximate.", "A shell's centre is the mean energy of the middle 80% of its filled states, over all its element's atoms, and its marks are the means around their 10% and 90% points. Its count includes its share of the bonds, so a formally empty shell has one too.", "Energies are from the Fermi level, and states are counted down to −12 eV, or −17 for La 5d, Sn 5s and Sn 5p. A shell may have gaps between its marks, so its centre is a mean and needn't be a level. Weight in a distant band can pull a mark far out, and the centre too.", "Densities of states are of both spins, and are converged to about 5%, except beside narrow peaks and in dips. Those at the Fermi level are averaged over about 0.1 eV, so beside a steep edge they take in its tail.", "The rest of the states lies in shells that aren't named, such as most elements' outer s, or in no orbital, as between the atoms. Most metals' empty p shells aren't projected on, so their neighbours' counts and shares take in part of that weight.", "The d shell of La is wide enough to take in part of the neighbours' states, so its weight in the filled states and at the Fermi level can be too high.", "The f shell of La is empty in the free atom, so its count is mixed in from other states, and its weight in the filled states and at the Fermi level depends much on the projection.", "These states are calculated without spin–orbit coupling, which would split Sn 5p."], "caution": "The crystal's structure or ground state is in some doubt; see the notes after the results.", "values": {"filled_shells": {"La 5d": {"electrons_per_atom": 2.1, "centre_eV": -2.08, "lower_mark_eV": -6.8, "upper_mark_eV": -0.3}, "La 4f": {"electrons_per_atom": 0.1, "centre_eV": -1.48, "lower_mark_eV": -4.5, "upper_mark_eV": -0.2}, "Rh 4d": {"electrons_per_atom": 8.5, "centre_eV": -2.38, "lower_mark_eV": -4.0, "upper_mark_eV": -0.8}, "Sn 5s": {"electrons_per_atom": 1.4, "centre_eV": -7.51, "lower_mark_eV": -9.5, "upper_mark_eV": -3.6}, "Sn 5p": {"electrons_per_atom": 2.6, "centre_eV": -2.74, "lower_mark_eV": -6.6, "upper_mark_eV": -0.6}}, "states_at_the_fermi_level_per_eV_per_atom": 0.48, "mean_states_per_eV_per_atom_in_ranges_from_the_fermi_level": {"−1.5 to 0 eV": 0.73, "−0.3 to 0 eV": 0.58, "0 to 0.3 eV": 0.43, "0 to 1.5 eV": 0.37}, "shares_at_the_fermi_level_percent": {"Sn 5p": 37, "La 5d": 28, "Rh 4d": 24, "Sn 5s": 4, "La 4f": 3, "the rest": 4}, "states_at_the_fermi_level_per_eV_per_atom_of_its_element": {"La 5d": 0.68, "La 4f": 0.075, "Rh 4d": 0.57, "Sn 5s": 0.03, "Sn 5p": 0.3}}, "structure": {"cell": {"a": 4.585, "b": 4.542, "c": 12.545, "beta": 100.51}, "sites": [["La", "2m", 0.1675, 0, 0.3337], ["Rh", "2n", 0.39, 0.5, 0.7772], ["Sn", "2m", 0.4415, 0, 0.8846], ["Sn", "2n", 0.0573, 0.5, 0.1164], ["Sn", "2n", 0.2846, 0.5, 0.5695]], "relaxed_in": "r²SCAN", "starting_structure": "a calculated one from the Alexandria database"}, "ground_state": {"method": "r²SCAN", "program": "our DFT code", "energy_above_hull_meV_per_atom": 26, "magnetic_order": "none"}, "notes_on_the_results": {"notes": ["Within 1.5 eV of the Fermi level the density of states, per eV and atom and averaged over about 0.1 eV, is highest (0.87) at −1.30 eV. Within 1.5 eV of the Fermi level it is lowest (0.25) at +1.00 eV.", "The remaining notes are on the crystal's structure and ground state.", "The crystal's structure is within 0.1 Å of space group Cmmm.", "Another structure of this formula, one built by analogy with a form of LaRhGe₃, in space group I4mm, lies 20 meV per atom below the crystal."]}, "run_times": {"this_property": ["Our DFT code, r²SCAN single point with density of states (10 atoms, 192 k-points, 1,350-point k-mesh for the density of states): 32 s on 16 vCPUs (AMD EPYC)."]}}